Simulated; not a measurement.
{"formula": "CaAgF6", "space_group": "P-1", "property": "magnetic ground state among collinear orders", "method": {"name": "r²SCAN", "program": "dft", "known_error": "On insulators without a U in our tests, it told rightly whether a magnet has a net moment or is an antiferromagnet in 124 of 135, missed measured ordered moments by 0.4 μB on average, and gave an order to 9 of 22 that really have none. Its competing phases and elements may have used one too. Put on one zero, their energies agreed within 0.13 meV per atom in nine of ten, but about one magnetic run in fifty ended in another state."}, "notes": ["The moments are spins alone, and a site's is that within a sphere whose radius is about 0.4 of its atom's shortest bond.", "A label such as F2 counts that element's sites, in the structure's order."], "caution": "Some of these results are doubtful; see the notes after them.", "structure": {"cell": {"a": 4.275, "b": 5.559, "c": 5.258, "alpha": 97.32, "beta": 101.73, "gamma": 111.82}, "sites": [["Ag", "1a", 0, 0, 0], ["Ca", "1g", 0, 0.5, 0.5], ["F", "2i", 0.2595, 0.9462, 0.7589], ["F", "2i", 0.0771, 0.7378, 0.1805], ["F", "2i", 0.38, 0.3412, 0.2926]], "relaxed_in": "r²SCAN", "starting_structure": "a calculated one from the Alexandria database"}, "values": {"magnetic_order": "antiferromagnetic", "kind_of_order_is_decided_in_this_method": true, "net_moment_μB_per_formula_unit": 0.0, "site_moments_μB": {"Ag": [0.35, -0.35], "F2": [0.04, -0.04], "F3": [0.2, -0.2]}, "list_of_orders": [{"order": "the ground state's order (spins opposed in all of the Ag–Ag pairs at 4.28 Å, all at 5.28 Å and all at 5.54 Å)", "energy_meV_per_magnetic_atom": -19.5}, {"order": "spins opposed in none of the Ag–Ag pairs at 4.28 Å, none at 5.28 Å and all at 5.54 Å", "energy_meV_per_magnetic_atom": -19.5}, {"order": "spins opposed in all of the Ag–Ag pairs at 4.28 Å, none at 5.28 Å and none at 5.54 Å", "energy_meV_per_magnetic_atom": -19.4}, {"order": "spins opposed in none of the Ag–Ag pairs at 4.28 Å, all at 5.28 Å and none at 5.54 Å", "energy_meV_per_magnetic_atom": -19.4}, {"order": "parallel spins", "energy_meV_per_magnetic_atom": 0}]}, "ground_state": {"method": "r²SCAN", "program": "dft", "energy_above_hull_meV_per_atom": 37}, "notes_on_the_results": {"notes": ["By their coarse meshes of k-points, the list's energies can be several meV off.", "The crystal's relaxation moved far from the starting structure.", "Spins are opposed in all of the Ag–Ag pairs at 4.27 Å and in all at 5.26 Å. The spins form alternating (−1 1 1) layers, 3.3 Å apart.", "This is the lowest state found from 13 collinear starts. The list's distances and energies, per Ag, are from rougher runs with fewer k-points, on the structure relaxed from parallel spins. With the two compared states relaxed and with the full k-points, this state lies 24 meV per Ag below parallel spins. The list leaves out further states, from −0.6 up.", "Without a U, the gap in r²SCAN of a compound with moments on an open d shell can be several times too narrow."]}}